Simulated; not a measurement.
{"step": "SiFN(CH3)2* → N(CH3)2* + SiF*", "face": "C49-TiSi₂(021)", "about": "Part of a network of reactions for the thermal atomic layer deposition of TiSi2 on itself. The slab was cut from the crystal at rev-vdW-DF2's lattice (a = 3.537, b = 13.585, c = 3.572 Å), and is 8.6 Å thick, with its lowest 56% of atoms held and Si outermost. In rev-vdW-DF2 it had the lowest surface energy, by only 0.1%, of 34 endings of 9 low-index faces that aren't polar, each in its smallest cell, at chemical potentials midway between those of the film's equilibria with its two neighbouring solids. In rev-vdW-DF2's tests of this slab with Cl, CO and an adatom, a finer k-mesh than the energies' moved an energy of adsorption by up to 0.010 eV (0.7%), a wider cell (where the site was the same) by 0.01 eV (0.8%), and more held layers by 0.04 eV (3.3%), where the percentages are of those energies' mean size. By rev-vdW-DF2's static energies this ending would take up more Si even at the film's Si-poor limit, so a lone fragment here binds to a face that would probably be partly covered. The solid TiSi2 of a cycle's reactions is the usual form, against which this one's static energy is -0.015 eV an atom in rev-vdW-DF2. The film is taken to be this form of the crystal, though it may grow in another, or be amorphous.", "method": "Plane-wave PAW DFT in our DFT code. rev-vdW-DF2 made the structures and vibrations, from starts that learned potentials proposed, and r²SCAN+rVV10, optB88-vdW and RPBE are single points on those structures. optB88-vdW is close kin to rev-vdW-DF2, so their agreement shows little, and RPBE has no dispersion, so it binds large fragments too weakly. A star marks what is adsorbed. Each fragment is alone in its cell on a clean face, where a film that grows is crowded and rough. Energies are electronic, with no zero-point energy unless they say so. The slab is Ti30Si60, with its lowest 50 atoms held, in a cell of 1.36 nm² by 25 Å, with a dipole correction. Its k-mesh is 2×2 shifted for structures and 3×3 for energies, which are extrapolated from a Gaussian smearing of 0.2 eV. Each energy had a search for lower electronic states. rev-vdW-DF2's also tested for a magnet, and the other methods have spin only where it found one. Wavenumbers are with the slab held still, so by the reduced mass the stretch of a bond to one of its atoms is too low, by up to about half where that atom is much the lighter. Reactants and products are each at their lowest found, and apart, from runs that aren't among those timed here. Atoms count as bonded within 1.22 times the sum of their covalent radii plus 0.1 Å, and hollows of different stacking aren't told apart.", "search": "The learned potential PET-MAD began 18 scans and 40 guesses with the bonds half made, and refined the lowest, which it also tried at 24 other places. Another learned potential climbed from 32 copies of the lowest tops. DFT tried 4 of the lowest paths, and a lower one may exist. Moves between sites and conformers are taken to be faster than the step. One calculator jumped between all these structures, which is the likely cause of any warning on its trajectory's energy.", "known_errors": ["Against 15 barriers of small molecules on Ru, Rh, Ir and NiAl, derived from measurements (three are those of functionals that match molecular beams, one of them RPBE), the mean absolute error was 0.41 eV (46% of the mean size) in rev-vdW-DF2, 0.50 (55%) in r²SCAN+rVV10, 0.35 (39%) in optB88-vdW and 0.16 (18%) in RPBE. On average rev-vdW-DF2 put the 7 from the gas 0.56 eV (77%) too low, the 5 splittings on the surface 0.29 eV (31%) too low and the 3 recombinations 0.28 eV (22%) too high. In rev-vdW-DF2, 29 differences between them of over 0.2 eV (0.87 on average) were 58% off, and 86% had the right sign. So rev-vdW-DF2 missed our pass mark (0.2 eV and 25%, with differences under 50% off and 85% right in sign). RPBE met it. Trends between faces are barely tested. No measured case had a halogen, a precursor or a large ligand, or was on Mo or a silicide.", "A random 162 steps were searched again on PET-MAD alone, about three times as hard and from another seed. In rev-vdW-DF2 its top was over 0.1 eV lower (about 14% of a typical barrier) in 24, and that much higher in 11. Only 10 of the lower ones were converged saddles that lead to the products, and those were at most 0.5 eV lower.", "As a test of the program alone, VASP made r²SCAN+rVV10 single points on the same structures for 1099 steps of smaller fragments without spin. Its barriers differed from our DFT code's by a mean 0.004 eV (0.6% of their mean size), and by at most 0.03."], "outcome": "The top is a saddle that was converged on DFT's forces, with a negative curvature along its mode. DFT relaxations from its two sides gave the structures before and after it. Those could stop at 0.05 eV/Å, so either may be a shelf and no true minimum.", "top_above_the_reactants_eV": {"rev-vdW-DF2": 0.24, "r²SCAN+rVV10": 0.28, "optB88-vdW": 0.29, "RPBE": 0.16, "range": "0.13 eV, 54% of their mean size (0.05 eV without RPBE)"}, "reaction_energy_eV": {"rev-vdW-DF2": -0.41, "r²SCAN+rVV10": -0.43, "optB88-vdW": -0.34, "RPBE": -0.26, "range": "0.17 eV, 47% of their mean size (0.09 eV without RPBE)", "signs": "agree"}, "rates": {"about": "By transition-state theory, at kT/h over the highest in free energy of the top and the two sides, with no tunnelling, diffusion or count of equivalent paths. Where two fragments meet, a constant is per site, and is to be multiplied by both coverages. The adsorbate's atoms vibrate harmonically on a rigid slab, with imaginary modes and those under 50 cm⁻¹ raised to that, which understates the entropy of what is loosely bound.", "°C": [200, 300, 400], "forward": {"rev-vdW-DF2_zero_point_change_to_the_top_eV": -0.05, "rev-vdW-DF2_prefactor_over_the_top_at_300_°C_per_s": "1.6e+13", "log10_rate_constant_per_s": {"rev-vdW-DF2": [11.1, 11.5, 11.8], "r²SCAN+rVV10": [10.6, 11.1, 11.5], "optB88-vdW": [10.6, 11.1, 11.4], "RPBE": [11.9, 12.2, 12.4], "range": [1.3, 1.1, 1.0], "range_without_RPBE": [0.5, 0.4, 0.4]}}, "backward": {"rev-vdW-DF2_zero_point_change_to_the_top_eV": -0.03, "rev-vdW-DF2_prefactor_over_the_top_at_300_°C_per_s": "1.8e+13", "log10_rate_constant_per_s": {"rev-vdW-DF2": [6.6, 7.8, 8.6], "r²SCAN+rVV10": [5.9, 7.3, 8.2], "optB88-vdW": [6.8, 8.0, 8.8], "RPBE": [9.0, 9.8, 10.3], "range": [3.1, 2.5, 2.1], "range_without_RPBE": [0.9, 0.7, 0.6]}}}, "in_rev-vdW-DF2": {"apart": {"SiFN(CH3)2*": "N to 1 Si; Si to 2 Si and 1 Ti", "N(CH3)2*": "N to 1 Si and 1 Ti", "SiF*": "Si to 4 Si and 2 Ti"}, "along_the_path": {"before": {"eV_against_the_top_on_the_structures_mesh": -0.1, "parting_N5–Si10_Å": 1.97, "bonded": "N to 1 Si; Si to 3 Si and 2 Ti"}, "top": {"eV_against_the_top_on_the_structures_mesh": 0.0, "parting_N5–Si10_Å": 2.4, "bonded": "N to 1 Si; Si to 3 Si and 2 Ti"}, "after": {"eV_against_the_top_on_the_structures_mesh": -0.25, "parting_N5–Si10_Å": 3.37, "bonded": "N to 1 Si; Si to 4 Si and 2 Ti"}}, "at_the_top": {"bonds_to_the_slab_Å": {"N5–Si(s)": [1.82], "Si10–Si(s)": [2.56, 2.68, 2.68], "Si10–Ti(s)": [2.66, 2.66]}, "own_bonds_Å": {"C1–N5": 1.47, "N5–C6": 1.47, "Si10–F11": 1.63}, "bader_charge_e": -0.8, "bader_charges_e": {"C1": 0.31, "N5": -1.38, "C6": 0.31, "Si10": 0.73, "F11": -0.87}, "work_function_eV": {"clean": 4.95, "with_it": 4.51}, "d_band_centre_of_the_bonded_atoms_when_clean_eV": 1.01, "largest_move_of_a_slab_atom_Å": 0.17, "wavenumbers_cm-1": "138i 80 101 106 111 151 179 191 211 237 276 294 360 528 779 908 1021 1065 1118 1119 1208 1379 1405 1419 1427 1436 1446 2901 2903 2970 2973 3004 3005", "structure_Å": "C1 0.00 0.00 2.71; H2 -0.44 -0.44 3.62; H3 0.76 0.75 3.01; H4 0.50 -0.80 2.15; N5 -1.06 0.61 1.91; C6 -1.81 1.58 2.71; H7 -2.68 1.96 2.15; H8 -2.19 1.07 3.62; H9 -1.18 2.43 3.01; Si10 -2.45 -0.99 0.76; F11 -2.83 -1.42 2.29; Si(s) -0.82 0.88 0.12; Ti(s) -0.61 -1.53 -1.08; Ti(s) -3.25 0.76 -1.08; Si(s) -2.35 -3.41 -0.36; Si(s) -4.86 -1.23 -0.36"}}, "run_times": ["a search for a fragment's poses with the learned potential PET-MAD (101 atoms): 586 s on 16 vCPUs (AMD EPYC).", "a search for a step's saddles with the learned potential PET-MAD (101 atoms): 1,259 s on 16 vCPUs (Intel Xeon).", "rev-vdW-DF2 search for a saddle and its ends in our DFT code, with the learned potential PET-MAD choosing the steps, 2 runs (101 atoms): 315 to 979 s each on 16 vCPUs (AMD EPYC, Intel Xeon).", "rev-vdW-DF2 relaxation of a slab in our DFT code (90 atoms): 52 s on 16 vCPUs (Intel Xeon).", "rev-vdW-DF2 single point on a slab in our DFT code, with a search for lower electronic states, 3 runs (90 to 101 atoms): 31 to 283 s each on 16 vCPUs (AMD EPYC, Intel Xeon).", "r²SCAN+rVV10 single point on a slab in our DFT code, with a search for lower electronic states, 2 runs (90 to 101 atoms): 119 to 208 s each on 16 vCPUs (AMD EPYC).", "optB88-vdW single point on a slab in our DFT code, with a search for lower electronic states, 2 runs (90 to 101 atoms): 33 to 48 s each on 16 vCPUs (AMD EPYC).", "RPBE single point on a slab in our DFT code, with a search for lower electronic states, 2 runs (90 to 101 atoms): 44 s each on 16 vCPUs (AMD EPYC).", "searches for saddles and their ends with a learned potential, and not DFT (101 atoms): 62 s on one shared H100.", "rev-vdW-DF2 force constants of an adsorbate by finite differences in our DFT code, 2 runs (101 atoms): 447 to 1,119 s each on 16 vCPUs (AMD EPYC, Intel Xeon)."]}